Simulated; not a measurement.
{"series": "CH3NCCH* → CH2NCCH* + H*, on the clean faces of conductors", "what_changes": "the face", "about": "These values are gathered from the members' own records, and the series may have further members that aren't given here. A pair of members is compared in the methods that have both. The methods disagree on it if two put it in opposite orders, each by more than any stated margin, and it's otherwise too close to tell if one is within that margin. Signs are counted likewise. A percentage is null where the mean size is within the margin. Agreement between methods doesn't show that they're right.", "quantities": [{"quantity": "the reaction's energy, in eV", "methods_and_checks": ["Plane-wave PAW DFT. rev-vdW-DF2 made the structures and vibrations, from starts that learned potentials proposed, and r²SCAN+rVV10, optB88-vdW and RPBE are single points on those structures. optB88-vdW is close kin to rev-vdW-DF2, so their agreement shows little, and RPBE has no dispersion, so it binds large fragments too weakly. A star marks what is adsorbed. Each fragment is alone in its cell on a clean face, where a film that grows is crowded and rough. Energies are electronic, with no zero-point energy unless they say so. Against 9 binding energies of H, O and small molecules on Ru, Rh and Ir, derived from measurements, the mean absolute error was 0.33 eV (29% of the mean size) in rev-vdW-DF2, 0.49 (43%) in r²SCAN+rVV10, 0.33 (29%) in optB88-vdW and 0.29 (25%) in RPBE. In rev-vdW-DF2, all of them were too strong. RPBE's error is mostly that of NH₃ and two alkanes, which it binds too weakly or not at all. In rev-vdW-DF2, 7 differences between them of over 0.2 eV (0.61 on average) were 25% off, and 100% had the right sign. So rev-vdW-DF2 missed our pass mark (0.2 eV and 25%, with differences under 50% off and 85% right in sign). Trends between faces are barely tested. No measured case had a halogen, a precursor or a large ligand, or was on Mo or a compound."], "members": [{"member": "CoAl(110)", "rev-vdW-DF2": -0.17, "r²SCAN+rVV10": -0.31, "optB88-vdW": -0.07, "RPBE": -0.06}, {"member": "Ru(10-11)", "rev-vdW-DF2": -0.01, "r²SCAN+rVV10": -0.06, "optB88-vdW": 0.05, "RPBE": 0.15}, {"member": "θ-CuAl₂(101)", "rev-vdW-DF2": 0.64, "r²SCAN+rVV10": 0.55, "optB88-vdW": 0.6, "RPBE": 0.48}], "agreement": {"margin": 0.05, "all methods but RPBE": {"on_each_member's_sign": {"agree": 2, "disagree": 0, "too_close_to_tell": 1}, "on_each_pair's_order": {"agree": 3, "disagree": 0}}, "all methods": {"on_each_member's_sign": {"agree": 2, "disagree": 1}, "on_each_pair's_order": {"agree": 3, "disagree": 0}}, "r²SCAN+rVV10 against rev-vdW-DF2": {"on_each_member's_sign": {"agree": 2, "disagree": 0, "too_close_to_tell": 1}, "on_each_pair's_order": {"agree": 3, "disagree": 0}, "mean_difference": -0.0933, "mean_absolute_difference_as_percent_of_the_mean_size": 34.1, "mean_absolute_difference_in_changes_between_members_as_percent_of_their_mean_size": 11.1}, "optB88-vdW against rev-vdW-DF2": {"on_each_member's_sign": {"agree": 2, "disagree": 0, "too_close_to_tell": 1}, "on_each_pair's_order": {"agree": 3, "disagree": 0}, "mean_difference": 0.04, "mean_absolute_difference_as_percent_of_the_mean_size": 24.4, "mean_absolute_difference_in_changes_between_members_as_percent_of_their_mean_size": 17.3}, "RPBE against rev-vdW-DF2": {"on_each_member's_sign": {"agree": 2, "disagree": 0, "too_close_to_tell": 1}, "on_each_pair's_order": {"agree": 3, "disagree": 0}, "mean_difference": 0.0367, "mean_absolute_difference_as_percent_of_the_mean_size": 52.4, "mean_absolute_difference_in_changes_between_members_as_percent_of_their_mean_size": 39.5}}}, {"quantity": "the barrier, as the rise from the reactants to the highest of them, the top and the products, in eV", "methods_and_checks": ["Plane-wave PAW DFT. rev-vdW-DF2 made the structures and vibrations, from starts that learned potentials proposed, and r²SCAN+rVV10, optB88-vdW and RPBE are single points on those structures. optB88-vdW is close kin to rev-vdW-DF2, so their agreement shows little, and RPBE has no dispersion, so it binds large fragments too weakly. A star marks what is adsorbed. Each fragment is alone in its cell on a clean face, where a film that grows is crowded and rough. Energies are electronic, with no zero-point energy unless they say so. Against 15 barriers of small molecules on Ru, Rh, Ir and NiAl, derived from measurements (three are those of functionals that match molecular beams, one of them RPBE), the mean absolute error was 0.41 eV (46% of the mean size) in rev-vdW-DF2, 0.50 (55%) in r²SCAN+rVV10, 0.35 (39%) in optB88-vdW and 0.16 (18%) in RPBE. On average rev-vdW-DF2 put the 7 from the gas 0.56 eV (77%) too low, the 5 splittings on the surface 0.29 eV (31%) too low and the 3 recombinations 0.28 eV (22%) too high. In rev-vdW-DF2, 29 differences between them of over 0.2 eV (0.87 on average) were 58% off, and 86% had the right sign. So rev-vdW-DF2 missed our pass mark (0.2 eV and 25%, with differences under 50% off and 85% right in sign). RPBE met it. Trends between faces are barely tested. No measured case had a halogen, a precursor or a large ligand, or was on Mo or a silicide."], "members": [{"member": "CoAl(110)", "rev-vdW-DF2": 0.73, "r²SCAN+rVV10": 0.73, "optB88-vdW": 0.77, "RPBE": 0.69}, {"member": "Ru(10-11)", "rev-vdW-DF2": 0.74, "r²SCAN+rVV10": 0.73, "optB88-vdW": 0.8, "RPBE": 0.87}, {"member": "θ-CuAl₂(101)", "rev-vdW-DF2": 1.2, "r²SCAN+rVV10": 1.31, "optB88-vdW": 1.2, "RPBE": 1.11}], "agreement": {"margin": 0.05, "all methods but RPBE": {"on_each_member's_sign": {"agree": 3, "disagree": 0}, "on_each_pair's_order": {"agree": 2, "disagree": 0, "too_close_to_tell": 1}}, "all methods": {"on_each_member's_sign": {"agree": 3, "disagree": 0}, "on_each_pair's_order": {"agree": 2, "disagree": 0, "too_close_to_tell": 1}}, "r²SCAN+rVV10 against rev-vdW-DF2": {"on_each_member's_sign": {"agree": 3, "disagree": 0}, "on_each_pair's_order": {"agree": 2, "disagree": 0, "too_close_to_tell": 1}, "mean_difference": 0.0333, "mean_absolute_difference_as_percent_of_the_mean_size": 4.5, "mean_absolute_difference_in_changes_between_members_as_percent_of_their_mean_size": 25.5}, "optB88-vdW against rev-vdW-DF2": {"on_each_member's_sign": {"agree": 3, "disagree": 0}, "on_each_pair's_order": {"agree": 2, "disagree": 0, "too_close_to_tell": 1}, "mean_difference": 0.0333, "mean_absolute_difference_as_percent_of_the_mean_size": 3.7, "mean_absolute_difference_in_changes_between_members_as_percent_of_their_mean_size": 12.8}, "RPBE against rev-vdW-DF2": {"on_each_member's_sign": {"agree": 3, "disagree": 0}, "on_each_pair's_order": {"agree": 2, "disagree": 0, "too_close_to_tell": 1}, "mean_difference": 0.0, "mean_absolute_difference_as_percent_of_the_mean_size": 9.7, "mean_absolute_difference_in_changes_between_members_as_percent_of_their_mean_size": 46.8}}}]}